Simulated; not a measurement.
{"formula": "Ag6TaVSe8", "space_group": "P-4m2", "property": "refractive index and optical absorption", "method": {"name": "r²SCAN+rVV10 by independent particles, moved to HSE06's gap, without excitons, local fields, phonons or spin–orbit coupling", "program": "dft", "known_error": "In our tests on 54 crystals with direct gaps over 1.2 eV, it missed the refractive index measured below the gap by 3% on average, while Abbe numbers were about a quarter too high, and absorption near the edge was often only half the measured."}, "notes": ["The onsets share the error of HSE06's gap. In our tests on nine compounds of Cu with an early transition metal, HSE06 was usually too wide, by 0.3 eV on average, and in two such oxides of Ag it was within 0.25.", "The remaining notes are on the crystal's structure and ground state.", "r²SCAN+rVV10 puts Cu's and Ag's filled d levels too high, so such a compound's gap is typically 0.6 to 1.1 eV too narrow, and can close."], "caution": "Some of these results are doubtful; see the notes after them.", "values": {"refractive_index_at_long_wavelengths": 2.49, "electronic_permittivity": 6.22, "refractive_index_at_589_nm": 2.92, "refractive_index_at_589_nm_by_polarisation": {"across c": 2.93, "along c": 2.89}, "birefringence_at_long_wavelengths": 0.0, "birefringence_at_589_nm": 0.037, "abbe_number": null, "onset_of_direct_absorption_at_1_per_μm_eV": 1.95, "onset_above_band_gap_eV": 0.28, "onset_of_direct_absorption_at_10_per_μm_eV": 2.39, "direct_absorption_at_589_nm_per_μm": 2.8, "efficiency_of_an_ideal_solar_cell_0.5_μm_thick_by_direct_absorption_percent": 19.8}, "structure": {"cell": {"a": 8.651, "c": 6.121}, "sites": [["Ag", "1a", 0, 0, 0], ["Ag", "1b", 0.5, 0.5, 0], ["Ag", "4i", 0.2489, 0.2489, 0.5], ["Ta", "1c", 0.5, 0.5, 0.5], ["V", "1d", 0, 0, 0.5], ["Se", "4j", 0.2249, 0, 0.2743], ["Se", "4k", 0.2661, 0.5, 0.2669]], "relaxed_in": "r²SCAN+rVV10", "starting_structure": "a guess, made by putting other elements into another crystal's structure, and relaxing or resizing it with learned potentials"}, "ground_state": {"method": "r²SCAN+rVV10", "program": "dft", "energy_above_hull_meV_per_atom": 44, "magnetic_order": "none"}, "notes_on_the_results": {"notes": ["Every transition is moved up by 0.79 eV, which makes the least direct gap 1.84 eV, as in HSE06. The band gap in HSE06 is 1.67 eV, and without phonons nothing is absorbed between the two. The calculated cell is nearly 8 copies of a smaller one, whose bands it folds together, so the least direct gap here may be an indirect gap of that smaller cell.", "The transition across r²SCAN+rVV10's least direct gap, at Γ in this cell's folded zone, is forbidden or nearly so: its Kane energy 2|p|²/m is under 0.01 eV. The first transition at that point whose mean Kane energy is 1 eV or more lies 1.79 eV higher.", "Up to 9 eV, the mean ε₂, smoothed by 0.1 eV, has 5 peaks, of which the lowest in energy and the most prominent are 3.2 at 2.6 eV, 4.0 at 3.2 eV, 7.3 at 4.5 eV and 7.2 at 5.1 eV.", "Light of 589 nm lies above the direct gap, so the index there is the real part of a complex one, which we haven't tested and which can change fast with the wavelength. The mean index rises by 0.2145 from 656 to 486 nm, for an Abbe number of 9.0, which doesn't count, since the crystal absorbs at or near those wavelengths.", "Sunlight (AM1.5G) offers 23.3 mA/cm² above the band gap of 1.67 eV, of which a film 500 nm thick on a mirror, with no reflection at its front, absorbs 15.8 by direct transitions. With only the radiative loss of a perfect absorber with that gap, a film's efficiency would be 19.8%."]}, "run_times": {"this_property": ["HSE06 single point with band energies (16 atoms, 54 k-points, bands at 4 k-points): 45 s on 32 vCPUs (AMD EPYC).", "r²SCAN+rVV10 single point with independent-particle optics (16 atoms, 72 k-points, 36-point k-mesh for the optics, 225 bands, k·p interpolation between the k-points): 2.5 min on 4 vCPUs (AMD EPYC).", "r²SCAN+rVV10 single point with independent-particle optics (16 atoms, 72 k-points, 1 k-point for the optics, 36 empty bands): 88 s on 4 vCPUs (AMD EPYC).", "Together these used 40 vCPU-minutes."]}}